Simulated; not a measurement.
{"formula": "Cu2Ag3Zn4", "space_group": "C2/m", "property": "electric field gradients and quadrupole couplings", "method": {"name": "r²SCAN", "program": "dft", "known_error": "In our tests on 74 crystals, 83 quadrupole couplings of various elements lay typically 10% from the measured ones, and within 25% four times in five, though small ones can be far off."}, "notes": ["The gradients are for atoms at rest. Vzz is the tensor's principal value of largest size. A coupling is the size of eQVzz/h, for the isotope's tabulated quadrupole moment Q (Stone, IAEA, INDC(NDS)-0833, 2021). A site's number counts its element's sites in the structure's order."], "caution": "Some of these results are doubtful; see the notes after them.", "values": {"sites": {"Cu": {"Vzz_1e21_V_per_m2": 2.14, "asymmetry": 0.14, "Vzz_axis": "at 37° to its shortest bond (to Zn)", "isotope": "63Cu", "quadrupole_coupling_size_MHz": 11.4, "highest_NQR_line_MHz": 5.72}, "Ag1": {"Vzz_1e21_V_per_m2": 3.49, "asymmetry": 0.57}, "Ag2": {"Vzz_1e21_V_per_m2": -1.61, "asymmetry": 0.01}, "Zn1": {"Vzz_1e21_V_per_m2": -1.08, "asymmetry": 0.84, "isotope": "67Zn", "quadrupole_coupling_size_MHz": 3.17, "highest_NQR_line_MHz": 0.862}, "Zn2": {"Vzz_1e21_V_per_m2": -2.2, "asymmetry": 0.49, "isotope": "67Zn", "quadrupole_coupling_size_MHz": 6.48, "highest_NQR_line_MHz": 1.87}}}, "structure": {"cell": {"a": 9.682, "b": 3.042, "c": 9.247, "beta": 107.53}, "sites": [["Cu", "4i", 0.3287, 0, 0.7846], ["Ag", "2a", 0, 0, 0], ["Ag", "4i", 0.3418, 0, 0.434], ["Zn", "4i", 0.0188, 0, 0.3201], ["Zn", "4i", 0.3279, 0, 0.1156]], "relaxed_in": "r²SCAN", "starting_structure": "a calculated one from the Alexandria database"}, "ground_state": {"method": "r²SCAN", "program": "dft", "energy_above_hull_meV_per_atom": 66, "magnetic_order": "none"}, "notes_on_the_results": {"notes": ["By Löwdin's projections, Cu's d orbitals hold 9.84 electrons, and dxy + dx²−y² − (dxz + dyz)/2 − dz² is +0.02, with z along the axis of Vzz. These counts move charge from anions to cations, so they compare only between sites with like neighbours, and to about 0.03 electron. A positive imbalance makes Vzz more positive, but uneven p orbitals, which aren't counted, often outweigh it.", "At Ag1, Ag2, Zn1 and Zn2, a coarser mesh of k-points may change the gradient by up to a quarter, or by 0.04 × 10²¹ V/m² where it is small.", "Where the asymmetry is near 1, Vzz's sign and axis say little.", "The remaining notes are on the crystal's structure and ground state.", "The crystal's relaxation moved far from the starting structure."]}, "run_times": {"this_property": ["r²SCAN single point with electric field gradients, 2 runs (9 atoms): 17 s (1,715 k-points) and 47 s (3,240 k-points) on 16 vCPUs (AMD EPYC).", "r²SCAN single point (9 atoms, 756 k-points): 20 s on 16 vCPUs (AMD EPYC).", "Together these used 22 vCPU-minutes."]}}